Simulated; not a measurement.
{"formula": "Ag2AlBS4", "space_group": "I-4", "property": "self-trapping of a carrier as a small polaron", "of": {"carrier": "hole"}, "method": {"name": "r²SCAN supercell at one k-point, searched from several distortions in PBEsol, with the carrier's self-interaction avoided by taking its energy from an orbital of the distorted, neutral cell and its forces from a run with a twentieth of it", "program": "VASP 6.6.1, with our DFT code for the permittivities", "known_error": "In 34 cases in oxides and halides, of which only three were free holes, it agreed with measurement on whether a carrier traps itself."}, "notes": ["A starting distortion around a single atom was calculated for S and Ag, and for no other element.", "Only a few of the crystal's bonds and sites were distorted, so a trap elsewhere isn't ruled out.", "The remaining notes are on the crystal's structure and ground state.", "r²SCAN puts Cu's and Ag's filled d levels too high, so such a compound's gap is typically 0.6 to 1.1 eV too narrow, and can close."], "structure": {"cell": {"a": 5.59, "c": 9.546}, "sites": [["Ag", "2a", 0, 0, 0], ["Ag", "2c", 0, 0.5, 0.25], ["Al", "2b", 0, 0, 0.5], ["B", "2d", 0, 0.5, 0.75], ["S", "8g", 0.1821, 0.2784, 0.6353]], "relaxed_in": "r²SCAN", "starting_structure": "a calculated one from the Alexandria database"}, "values": {"trapping_energy_eV": 0.0}, "ground_state": {"method": "r²SCAN", "program": "our DFT code", "energy_above_hull_meV_per_atom": 28, "magnetic_order": "none"}, "notes_on_the_results": {"notes": ["The supercell has 48 atoms, and its images lie 10.0 Å apart. In that cell, at one mean-value k-point, away from Γ, VASP relaxed five starting distortions with PBEsol, in which none bound the hole, and then the likeliest of them with r²SCAN. In r²SCAN, at that k-point, the undistorted cell's highest filled orbital is 55% on S and 45% on Ag, counting only what lies within spheres about the atoms.", "No self-trapped hole was found. From the likeliest starting structure it spread too far to count as localised in both functionals, even when the forces that it exerts on the atoms were artificially increased. So the trapping energy is given as 0. A large polaron, wider than the cell, isn't ruled out."]}, "run_times": {"this_property": ["Our DFT code, r²SCAN single point (8 atoms, 4×4×4 k-mesh): 12 s on 4 vCPUs (AMD EPYC 7R43).", "Our DFT code, r²SCAN DFPT Γ-point phonons, permittivity and Born charges with their ground state (8 atoms, 5×5×5 k-mesh, further k-points of its own for the field's response): 19 s on 16 vCPUs (AMD EPYC).", "pydefect, finite-size charge corrections: 3 s on 4 vCPUs (AMD EPYC)."]}}